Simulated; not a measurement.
{"formula": "Ti5MnFe4", "space_group": "P4/mmm", "property": "relaxed structure and formation energy", "method": {"name": "r²SCAN", "program": "dft", "known_error": "On magnetic metals in our tests, it missed measured formation enthalpies by 0.08 eV per atom and volumes by 2% on average. Its competing phases and elements may have used any of our builds. Put on one zero, their energies agreed within 0.13 meV per atom in nine of ten, but about one magnetic run in fifty ended in another state."}, "notes": ["A learned potential took the relaxation's first steps, and DFT finished it. No distortion of lower symmetry was looked for, except any that an order of spins or orbitals brings, so the crystal may be unstable against one.", "The hull is built from a list of measured and predicted phases of these elements, in the same method. Most of those were relaxed by a learned potential and then loosely by DFT, which in a few left the potential's cell as it was.", "In our tests the cohesive energies of 22 transition metals missed by 0.4 eV per atom on average, and a compound carries its elements' errors in proportion.", "The states at the Fermi level are averaged over about 0.1 eV.", "A label such as Ti1 counts that element's sites, in the structure's order.", "The formation energy is relative to ω-Ti (lower in r²SCAN than its usual form), antiferromagnetic δ-Mn (lower in r²SCAN than its usual form) and ferromagnetic bcc Fe.", "Our list of phases has no other structure of this formula, so none was compared.", "r²SCAN puts the magnetic metals Cr, Fe and Co too low in energy beside many of their compounds, so one that has been made can seem unstable, most of all where that element is among its competing phases. In our tests, the formation energies of CoSb, Co₂P, Zr₂Co, HfCo₂, FeGe, FeSi and Cr₃Si lay about 0.1 to 0.2 eV per atom above measured ones, but those of Pt's alloys with Cr or Fe (CrPt₃, FePt, FePt₃ and Fe₃Pt) lay about as far below.", "r²SCAN can give a metal moments that are too large, or that the real one lacks, and can choose the wrong order."], "caution": "Some of these results are doubtful; see the notes after them.", "structure": {"cell": {"a": 2.942, "c": 14.763}, "sites": [["Ti", "1a", 0, 0, 0], ["Ti", "2g", 0, 0, 0.1996], ["Ti", "2g", 0, 0, 0.3992], ["Mn", "1d", 0.5, 0.5, 0.5], ["Fe", "2h", 0.5, 0.5, 0.099], ["Fe", "2h", 0.5, 0.5, 0.297]], "relaxed_in": "r²SCAN", "before_relaxation": {"source": "a calculated one from the Open Quantum Materials Database", "space_group": "P4/mmm", "cell": {"a": 2.942, "c": 14.746}, "sites": [["Ti", "1a", 0, 0, 0], ["Ti", "2g", 0, 0, 0.2005], ["Ti", "2g", 0, 0, 0.4009], ["Mn", "1d", 0.5, 0.5, 0.5], ["Fe", "2h", 0.5, 0.5, 0.0992], ["Fe", "2h", 0.5, 0.5, 0.2973]]}}, "values": {"formation_energy_eV_per_atom": -0.204, "energy_above_hull_meV_per_atom": 7, "cohesive_energy_eV_per_atom": 4.74, "band_gap_eV": 0.0, "states_at_fermi_level_per_eV_per_atom": 0.32, "unenhanced_sommerfeld_coefficient_mJ_per_K2_per_mol_of_atoms": 0.76, "density_g_per_cm3": 6.73, "volume_Å3_per_atom": 12.78, "magnetic_order": "ferromagnetic", "kind_of_order_is_decided_in_this_method": false, "net_moment_μB_per_formula_unit": 0.43, "dimensions_of_bonding": 3, "is_polar": false, "nearest_neighbours_Å": {"Ti–Fe": 2.53, "Ti–Mn": 2.56}, "neighbours": {"Ti1": "8 Fe at 2.54 Å and 6 Ti (4 at 2.94 and 2 at 2.95 Å)", "Ti2": "8 Fe (4 at 2.53 and 4 at 2.56 Å) and 6 Ti (4 at 2.94 and 2 at 2.95 Å)", "Ti3": "4 Mn at 2.56 Å, 4 Fe at 2.57 Å and 6 Ti (4 at 2.94, 1 at 2.95 and 1 at 2.98 Å)", "Mn": "8 Ti at 2.56 Å, 4 Mn at 2.94 Å and 2 Fe at 3.00 Å", "Fe1": "8 Ti (4 at 2.54 and 4 at 2.56 Å) and 6 Fe (2 at 2.92 and 4 at 2.94 Å)", "Fe2": "8 Ti (4 at 2.53 and 4 at 2.57 Å), 5 Fe (1 at 2.92 and 4 at 2.94 Å) and 1 Mn at 3.00 Å"}, "lowest_mixture_of_other_formulas": [{"formula": "Ti6MnFe5", "space_group": "Cmmm", "share_of_atoms": 0.96, "formation_energy_eV_per_atom": -0.215, "structure_is_from": "Alexandria"}, {"formula": "TiMn", "space_group": "Pm-3m", "share_of_atoms": 0.04, "formation_energy_eV_per_atom": -0.124, "structure_is_by_analogy": true}], "energy_above_that_mixture_meV_per_atom": 7}, "notes_on_the_results": {"notes": ["Another state ties with parallel spins, which are shown by convention.", "The relaxed crystal is itself among the listed phases, one from OQMD.", "The magnetic order is undecided, since the lowest states are too close to rank with confidence."]}, "run_times": {"relaxation_and_ground_state": ["The learned potential PET-OMat, first guess at the structure, which DFT may not use (10 atoms): 10 s on 4 vCPUs (AMD EPYC).", "r²SCAN single point, 15 runs (10 atoms): from 11 s (507 k-points, light settings) to 54 s (676 k-points, spin-polarised) on 4 vCPUs (AMD EPYC), summing to 7.2 min.", "r²SCAN single point, 2 runs (20 atoms, spin-polarised): 21 s (196 k-points, light settings) and 38 s (338 k-points) on 16 vCPUs (AMD EPYC).", "r²SCAN relaxation, 5 runs: from 12 s (10 atoms, 676 k-points, 4 steps) to 54 s (10 atoms, 288 k-points, spin-polarised, 16 steps) on 16 vCPUs (AMD EPYC), summing to 2.6 min.", "r²SCAN relaxation (10 atoms, 324 k-points, 5 steps): 22 s on 4 vCPUs (AMD EPYC).", "r²SCAN single point, 7 runs (20 atoms, spin-polarised, light settings): from 39 s (196 k-points) to 1.9 min (200 k-points) on 16 vCPUs, summing to 6.8 min.", "r²SCAN single point, 2 runs (10 atoms, spin-polarised, light settings): 53 s (324 k-points) and 87 s (400 k-points) on 4 vCPUs (AMD EPYC).", "r²SCAN single point with band energies (10 atoms, 676 k-points, bands at 175 k-points, spin-polarised): 25 s on 16 vCPUs (AMD EPYC).", "Together these used 3.6 vCPU-hours."]}}